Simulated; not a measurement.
{"material": "amorphous Ga₃₉Sn₃₆Zn₂₅ oxide", "family": "amorphous oxide semiconductors", "design": {"base": "Ga", "second": "Zn", "second_percent": 25, "third": "Sn", "third_percent": 36, "fourth": null, "fourth_percent": 0}, "nominal_atomic_percent": {"Ga": 15.26, "O": 60.86, "Sn": 14.09, "Zn": 9.78}, "method": "One cell of this glass, which learned potentials quenched from the melt and DFT then relaxed. One cell's values scatter about the glass's. Springs kept the hot anions from pairing. So fast a quench leaves more disorder than a real glass has, and the composition may really crystallise or unmix. VASP then calculated the cells in r²SCAN+rVV10 at one k-point, without spin. A cell counts as relaxed if no force is over 0.15 eV/Å. A learned potential proposes how the ions follow a strain or a field, and directions in which it slides are pinned. That can leave one cell's modulus a fifth too high. The moduli are Voigt's averages, an upper bound. Neighbours are counted within 1.32 times the cation's usual distance to its three nearest anions, and their means are over the cations. The mean bond length averages each kind of bond's median. The formation energy is from the elements' crystals and molecules, whose runs had their own cutoff and k-meshes, with no correction. The electrons' responses are plain r²SCAN's. ε∞ is from our DFT code, by perturbation theory on a 3×3×3 mesh, with the cells as VASP had relaxed them. The ions' part of κ is VASP's, with Born charges from a finite field at one k-point. The spectrum is VASP's, of independent electrons on a 3×3×3 mesh, with the empty bands raised by HSE06's shift. Tauc's line is fitted where α is 30,000 to 200,000 per cm, and no gap is given where it ends well below the cells' lowest transitions. The index is at 633 nm, from our DFT code's ε∞, with that spectrum's dispersion.", "check_against_measurements": {"summary": "Against measurements on dense films and bulk glasses of oxides and oxynitrides, this method's mean error, and its root-mean-square error in a change, were: density 1% low and 5% (45 cases); Young's modulus 18% low and 21% (29 cases); index 1% high and 3% (34 cases); dielectric constant κ 3% low and 37% (76 cases); Tauc gap 13% low and 23% (31 cases, and 1 with no value). Over amorphous materials of all sorts, they were 1% high and 2% for 50 bond lengths, and 1% high and 13% for 53 coordination numbers. No formation energy or thermal conductivity was compared. Those cases had ε∞ from VASP's finite field at one k-point, so the index and κ with our DFT code's ε∞ haven't been compared with measurements.", "properties": {"density": {"bar": "met", "least_change_taken_as_resolved": "12%"}, "Young's modulus": {"bar": "missed, with an error in a change of 21% (23% among films), against a bar of 11% and 64% for predicting no change", "least_change_taken_as_resolved": "26%"}, "refractive index": {"bar": "missed, with an error in a change of 4.1% among films, against a bar of 3.5% and 19% for predicting no change", "least_change_taken_as_resolved": "7%"}, "dielectric constant κ": {"bar": "missed, with an error in a change of 37% (45% among films), against a bar of 15% and 90% for predicting no change", "least_change_taken_as_resolved": "57%"}, "mean bond length": {"bar": "missed, with an error in a change of 2.7% among films, against a bar of 2% and 22% for predicting no change", "least_change_taken_as_resolved": "4%"}, "mean coordination number": {"bar": "missed, with an error in a change of 13% (15% among films), against a bar of 10% and 69% for predicting no change", "least_change_taken_as_resolved": "17%"}}}, "atoms_in_the_cell": {"Ga": 14, "O": 59, "Sn": 14, "Zn": 10}, "density_g_per_cm3": 5.809, "youngs_modulus_gpa": 116.788, "mean_coordination": 5.0, "mean_bond_length_angstrom": 1.993, "formation_energy_ev_per_atom": -1.813, "static_dielectric_constant": 12.793, "refractive_index": 2.02, "bulk_modulus_gpa": 106.617, "shear_modulus_gpa": 44.324, "electronic_dielectric_constant": 3.918, "hse06_gap_between_levels_at_gamma_ev": 2.789, "failures": [], "structure_from_the_learned_potential": {"cubic_cell_side_angstrom": 10.681, "positions_angstrom": {"Ga": [[0.071, 1.092, 2.363], [1.938, 9.42, 1.128], [0.933, 6.307, 9.634], [10.676, 0.637, 9.977], [4.867, 2.65, 0.174], [2.086, 9.693, 8.322], [9.072, 9.949, 4.913], [6.732, 0.934, 4.534], [9.976, 8.216, 0.207], [10.175, 8.232, 7.183], [0.254, 3.605, 10.398], [2.706, 6.881, 6.76], [4.276, 9.616, 5.656], [7.462, 3.523, 7.19]], "O": [[10.616, 10.463, 3.993], [10.165, 6.142, 2.889], [1.053, 7.467, 0.411], [5.348, 0.492, 3.322], [3.503, 6.253, 1.973], [4.372, 1.189, 9.829], [9.105, 2.752, 7.693], [8.695, 4.245, 5.267], [9.337, 6.576, 6.913], [0.834, 0.363, 8.379], [10.285, 8.09, 5.062], [7.206, 4.89, 8.378], [10.258, 7.751, 9.044], [3.964, 2.543, 1.779], [4.948, 5.001, 3.994], [1.794, 0.412, 2.175], [7.513, 4.764, 2.224], [8.912, 6.507, 0.178], [1.498, 3.278, 8.738], [0.559, 1.935, 0.445], [8.323, 1.027, 5.526], [6.383, 10.023, 0.918], [3.319, 10.611, 7.272], [0.185, 9.889, 0.45], [2.473, 7.33, 4.968], [1.595, 8.255, 2.597], [8.845, 0.53, 9.641], [6.259, 7.352, 1.996], [4.391, 4.259, 10.078], [4.311, 8.043, 6.906], [4.86, 7.844, 10.013], [3.139, 2.54, 4.403], [7.49, 9.895, 3.917], [1.429, 8.42, 7.139], [7.583, 7.811, 8.597], [7.142, 2.569, 3.535], [2.43, 6.253, 8.596], [7.836, 6.499, 4.166], [0.61, 5.02, 5.702], [5.55, 0.309, 5.962], [8.845, 8.627, 1.628], [6.772, 1.924, 8.066], [3.895, 9.676, 1.675], [9.199, 9.712, 6.773], [2.862, 10.28, 4.597], [10.571, 2.662, 3.406], [2.721, 9.538, 10.035], [6.659, 2.398, 0.4], [10.368, 5.035, 8.967], [6.215, 3.563, 5.851], [4.986, 8.468, 4.312], [2.001, 4.751, 3.21], [0.684, 2.374, 6.059], [8.95, 1.056, 1.909], [9.092, 3.524, 0.136], [1.284, 4.976, 0.385], [5.707, 9.98, 8.683], [3.784, 2.62, 7.372], [3.493, 5.141, 6.658]], "Sn": [[3.217, 4.313, 8.5], [9.694, 6.072, 4.974], [8.647, 6.132, 8.852], [4.699, 9.934, 10.498], [8.057, 2.861, 1.738], [8.221, 6.714, 2.092], [5.01, 1.04, 7.814], [1.38, 6.239, 2.024], [3.465, 0.986, 3.067], [5.739, 8.029, 8.258], [1.322, 8.973, 4.409], [5.929, 9.248, 2.74], [1.342, 3.497, 4.541], [6.925, 4.555, 4.211]], "Zn": [[4.306, 3.711, 5.606], [3.787, 4.286, 2.534], [8.234, 10.376, 0.713], [1.928, 1.675, 7.381], [8.01, 2.408, 9.588], [4.857, 6.702, 0.785], [0.021, 3.884, 7.349], [4.081, 6.807, 3.887], [8.6, 0.699, 7.588], [9.489, 2.422, 5.086]]}}, "structure_relaxed_by_dft": {"cubic_cell_side_angstrom": 10.659, "positions_angstrom": {"Ga": [[0.075, 1.079, 2.354], [1.942, 9.374, 1.126], [0.941, 6.318, 9.617], [10.653, 0.646, 9.953], [4.854, 2.644, 0.18], [2.068, 9.668, 8.288], [9.036, 9.924, 4.895], [6.708, 0.938, 4.512], [9.954, 8.209, 0.217], [10.139, 8.213, 7.169], [0.265, 3.61, 10.371], [2.701, 6.857, 6.731], [4.272, 9.594, 5.644], [7.447, 3.512, 7.175]], "O": [[10.597, 10.455, 3.997], [10.14, 6.117, 2.894], [1.066, 7.478, 0.422], [5.319, 0.488, 3.296], [3.492, 6.251, 1.956], [4.365, 1.176, 9.81], [9.098, 2.759, 7.689], [8.686, 4.228, 5.241], [9.299, 6.547, 6.909], [0.811, 0.361, 8.342], [10.241, 8.071, 5.047], [7.165, 4.887, 8.367], [10.258, 7.751, 9.029], [3.932, 2.542, 1.776], [4.939, 4.989, 3.97], [1.803, 0.402, 2.164], [7.506, 4.758, 2.22], [8.899, 6.493, 0.188], [1.508, 3.278, 8.73], [0.57, 1.938, 0.453], [8.298, 1.029, 5.517], [6.365, 9.994, 0.898], [3.313, 10.587, 7.249], [0.178, 9.884, 0.467], [2.468, 7.305, 4.94], [1.566, 8.238, 2.615], [8.818, 0.528, 9.623], [6.241, 7.321, 1.97], [4.398, 4.285, 10.075], [4.31, 8.015, 6.88], [4.852, 7.799, 9.961], [3.127, 2.533, 4.412], [7.46, 9.87, 3.892], [1.416, 8.404, 7.085], [7.589, 7.802, 8.605], [7.101, 2.567, 3.519], [2.432, 6.247, 8.57], [7.804, 6.49, 4.175], [0.623, 5.027, 5.708], [5.538, 0.322, 5.942], [8.829, 8.613, 1.653], [6.76, 1.918, 8.051], [3.889, 9.597, 1.658], [9.142, 9.677, 6.766], [2.851, 10.26, 4.592], [10.549, 2.666, 3.39], [2.71, 9.508, 9.997], [6.648, 2.405, 0.414], [10.35, 5.031, 8.957], [6.2, 3.564, 5.837], [4.986, 8.444, 4.303], [2.003, 4.747, 3.211], [0.691, 2.367, 6.046], [8.924, 1.053, 1.916], [9.078, 3.527, 0.139], [1.289, 4.985, 0.396], [5.692, 9.941, 8.646], [3.79, 2.621, 7.377], [3.506, 5.127, 6.64]], "Sn": [[3.225, 4.313, 8.487], [9.666, 6.058, 4.971], [8.623, 6.107, 8.849], [4.685, 9.887, 10.46], [8.054, 2.859, 1.742], [8.201, 6.705, 2.098], [5.004, 1.033, 7.798], [1.376, 6.236, 2.033], [3.445, 0.997, 3.075], [5.748, 7.994, 8.221], [1.313, 8.956, 4.425], [5.901, 9.218, 2.714], [1.335, 3.501, 4.535], [6.908, 4.546, 4.197]], "Zn": [[4.299, 3.694, 5.585], [3.777, 4.292, 2.505], [8.212, 10.354, 0.716], [1.934, 1.671, 7.373], [7.989, 2.408, 9.572], [4.853, 6.625, 0.742], [0.033, 3.89, 7.339], [4.077, 6.795, 3.86], [8.584, 0.694, 7.575], [9.488, 2.4, 5.094]]}}, "run_times": ["r²SCAN response to a field in our DFT code, 4 runs (97 to 102 atoms): 25 to 33 s each on one H100."]}